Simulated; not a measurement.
{"formula": "K3Sn5Cl3F10", "space_group": "Cmcm", "property": "one free layer's structure and bands, and the energy to peel it off the crystal", "method": {"name": "r²SCAN+rVV10, with HSE06 for the gap that is marked so", "program": "dft", "known_error": "In our tests its exfoliation energies lay within the wide scatter of measurements for three crystals and 35% under the one measurement for a fourth, the gaps of 11 monolayers were on average a fifth narrower than tunnelling spectra give on a substrate (which itself narrows them), and the ionisation energies of three dichalcogenides were within 0.15 eV of the usual values on a substrate, so that with the narrow gaps their affinities came out 0.4 to 0.6 eV too large, while wide-gap BN's ionisation energy was 1.5 eV too small. Those tests were all without HSE06."}, "notes": ["X lies along the layer's a, and Y along its b.", "The layer's other figures leave out spin–orbit coupling.", "The layer was relaxed with about 14 Å of vacuum between its images, keeping its symmetry, and wasn't tested for distortions or unstable vibrations. Its cell is converged to about 0.3% by its stress, with any steps made between relaxations in fixed cells.", "The space group and the ground state are the bulk crystal's, as are the sizes of the errors in the later notes, though their warnings about the method hold for the layer too.", "The remaining notes are on the crystal's structure and ground state.", "The gap of a halide in r²SCAN+rVV10 is typically 25 to 35% too narrow, by our tests."], "caution": "Some of these results are doubtful; see the notes after them.", "values": {"exfoliation_energy_meV_per_Å2": 17.2, "exfoliation_energy_meV_per_atom": 36, "layer_band_gap_eV": 3.65, "layer_gap_is_direct": false, "layer_least_direct_gap_eV": 3.94, "layer_valence_top_at": "X", "layer_conduction_bottom_at": "Γ", "layer_band_gap_hse06_eV": 4.18, "layer_band_gap_with_spin_orbit_eV": 3.64, "layer_ionisation_energy_eV": 5.67, "layer_electron_affinity_eV": 2.02, "layer_magnetic_order": "none", "layer_thickness_between_outermost_nuclei_Å": 7.41, "layer_strain_when_freed_percent": {"least": -0.3, "greatest": -0.2}, "layer_spacing_in_the_crystal_Å": 9.44, "shortest_contact_between_layers_Å": 3.6}, "structure": {"free_layer": {"layer_group_in_its_standard_setting": "pmma", "cell": {"a": 4.253, "b": 20.369, "gamma": 90.0}, "columns": ["element", "x", "y", "height_Å"], "atoms": [["K", 0.5, 0.1632, -0.971], ["K", 0.5, 0.3368, -0.971], ["K", 0.0, 0.0, 0.0], ["K", 0.0, 0.5, 0.0], ["K", 0.5, 0.6632, 0.971], ["K", 0.5, 0.8368, 0.971], ["Sn", 0.0, 0.25, -3.707], ["Sn", 0.5, 0.0056, -3.342], ["Sn", 0.5, 0.4944, -3.342], ["Sn", 0.0, 0.6469, -2.566], ["Sn", 0.0, 0.8531, -2.566], ["Sn", 0.0, 0.1468, 2.566], ["Sn", 0.0, 0.3532, 2.566], ["Sn", 0.5, 0.5056, 3.342], ["Sn", 0.5, 0.9944, 3.342], ["Sn", 0.0, 0.75, 3.707], ["Cl", 0.0, 0.113, -3.208], ["Cl", 0.0, 0.387, -3.208], ["Cl", 0.5, 0.75, -1.619], ["Cl", 0.5, 0.25, 1.619], ["Cl", 0.0, 0.6129, 3.208], ["Cl", 0.0, 0.8871, 3.208], ["F", 0.5, 0.25, -3.072], ["F", 0.0, 0.5357, -2.752], ["F", 0.0, 0.9643, -2.752], ["F", 0.5, 0.5996, -2.461], ["F", 0.5, 0.9004, -2.461], ["F", 0.0, 0.25, -1.639], ["F", 0.5, 0.0319, -1.401], ["F", 0.5, 0.4681, -1.401], ["F", 0.0, 0.6275, -0.59], ["F", 0.0, 0.8725, -0.59], ["F", 0.0, 0.1275, 0.59], ["F", 0.0, 0.3725, 0.59], ["F", 0.5, 0.5319, 1.401], ["F", 0.5, 0.9681, 1.401], ["F", 0.0, 0.75, 1.639], ["F", 0.5, 0.0996, 2.461], ["F", 0.5, 0.4004, 2.461], ["F", 0.0, 0.0357, 2.752], ["F", 0.0, 0.4643, 2.752], ["F", 0.5, 0.75, 3.072]], "relaxed_in": "r²SCAN+rVV10"}, "bulk_crystal": {"cell": {"a": 4.264, "b": 18.889, "c": 20.405}, "sites": [["K", "4a", 0, 0, 0], ["K", "8f", 0, 0.4419, 0.1634], ["Sn", "4c", 0, 0.7962, 0.25], ["Sn", "8f", 0, 0.1315, 0.1495], ["Sn", "8f", 0, 0.3271, 0.4997], ["Cl", "4c", 0, 0.5785, 0.25], ["Cl", "8f", 0, 0.1793, 0.6137], ["F", "4c", 0, 0.3292, 0.25], ["F", "4c", 0, 0.9056, 0.25], ["F", "8f", 0, 0.0268, 0.129], ["F", "8f", 0, 0.1408, 0.0373], ["F", "8f", 0, 0.3754, 0.6007], ["F", "8f", 0, 0.428, 0.0333]], "relaxed_in": "r²SCAN+rVV10", "starting_structure": "a measured one from the Crystallography Open Database"}}, "ground_state": {"method": "r²SCAN+rVV10", "program": "dft", "energy_above_hull_meV_per_atom": 0, "magnetic_order": "none"}, "notes_on_the_results": {"notes": ["Where the edges lie is less sure than the gap, since other valleys may come close.", "In HSE06, by the DFT code, at the same positions and without spin–orbit coupling, the layer's gap is 4.18 eV, indirect by 0.30 eV. The crystal's gap in HSE06 is 3.99 eV.", "In the DFT code's r²SCAN+rVV10, the layer's gap is 3.64 eV with spin–orbit coupling and 3.66 eV without.", "The shortest contact between the crystal's layers is Sn–F, which may be partly a chemical bond, unlike those in the van der Waals crystals of our tests."]}, "run_times": {"this_property": ["r²SCAN+rVV10 single point, 12 runs (42 atoms): from 16 s (36 k-points) to 32 s (12 k-points, cell with vacuum) on 16 vCPUs, summing to 4.0 min.", "r²SCAN+rVV10 relaxation in a fixed cell, 4 runs (42 atoms, 12 k-points, cell with vacuum): from 36 s (5 steps) to 45 s (7 steps) on 16 vCPUs, summing to 2.7 min.", "r²SCAN+rVV10 single point with band energies, 4 runs (42 atoms, cell with vacuum): from 29 s (6 k-points, bands at 16 k-points) to 51 s (6 k-points, bands at 24 k-points) on 16 vCPUs (AMD EPYC), summing to 2.7 min.", "HSE06 single point with band energies, 2 runs (42 atoms): 39 s (12 k-points, bands at 3 k-points) and 51 s (4 k-points, bands at 2 k-points, cell with vacuum) on 32 vCPUs (AMD EPYC).", "r²SCAN+rVV10+SOC single point with band energies (42 atoms, 5 k-points, bands at 12 k-points, cell with vacuum): 84 s on 16 vCPUs (AMD EPYC).", "Together these used 3.7 vCPU-hours."]}}